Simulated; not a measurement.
{"formula": "MgIrGe2", "space_group": "Cmcm", "property": "optical response and colour of a metal", "method": {"name": "r²SCAN", "program": "dft", "known_error": "In our tests on 21 metals, its reflectance near 633 nm missed the measured one by 4 percentage points in the median, but by 19 to 28 in copper, TiN and AuAl₂, and in an earlier test by 38 in VN."}, "notes": ["The spectrum is that of independent particles, without local fields or spin–orbit coupling. The free electrons' damping isn't calculated, but taken as 0.1 eV. The transitions between bands are smeared by 0.1 eV, and their lifetimes, which would smooth peaks and dips, are left out.", "A reflectance is a flat surface's at normal incidence, and the colour is that of its mirror reflection in daylight. They and ε are means over polarisations. The film is free-standing and has that mean ε, and the sunlight is AM1.5G. The sphere is far smaller than the wavelength, and a value for a range is a mean over photon energy. The dip is the lowest clear local minimum from 390 to 750 nm, and its place is only rough.", "The lowest plasmon is taken as the first energy at which ε₁ rises through zero with an ε₂ under 2, or under 5 if that zero is sharp. The strongest peak of energy loss can lie far higher. Over 8 eV ε₁ often grazes zero, so the plasmon can be many eV wide, and another zero could have counted. Its energy hasn't been tested against measurement."], "values": {"unscreened_plasma_energy_of_free_electrons_eV": 4.23, "least_unscreened_plasma_energy_over_polarisations_eV": 3.72, "polarisation_of_plasmon_and_onset": "along a", "lowest_plasmon_eV": 18.87, "interband_onset_eV": null, "reflectance_percent": {"450 nm": 50, "550 nm": 47, "633 nm": 50, "650 nm": 50}, "permittivity_at_633_nm": {"ε1": 5.4, "ε2": 19}, "dip_in_reflectance": {"wavelength_nm": 560, "reflectance_percent": 46}, "interband_ε2": {"0.5 eV": 27, "0.75 eV": 37, "1 eV": 23, "1.25 eV": 18, "1.5 eV": 18, "2 eV": 19, "3 eV": 14, "5 eV": 11}, "colour_CIELAB": {"L*": 74, "a*": 2, "b*": -2, "C*": 3}, "sunlight_absorbed_by_an_opaque_piece_percent": 48, "daylight_through_a_10_nm_film_percent": 25, "width_of_hyperbolic_range_eV": 0.0, "absorption_of_a_small_sphere_in_water_um2_per_um3": {"400 to 700 nm": 13, "700 to 1350 nm": 5.6}, "mean_interband_ε2_from_800_to_2500_nm": 25}, "structure": {"cell": {"a": 3.837, "b": 9.271, "c": 7.485}, "sites": [["Mg", "4c", 0, 0.0724, 0.25], ["Ir", "4c", 0, 0.787, 0.25], ["Ge", "8f", 0, 0.3603, 0.0415]], "relaxed_in": "r²SCAN", "starting_structure": "a calculated one from the Alexandria database"}, "ground_state": {"method": "r²SCAN", "program": "dft", "energy_above_hull_meV_per_atom": 11, "magnetic_order": "none"}, "notes_on_the_results": {"notes": ["The free electrons' plasma energy is 4.23 eV (4.7 along a, 3.7 along b and 4.2 along c). The plasmon is given for light polarised along a, where the crystal conducts best. That polarisation's ε₁ first rises through zero at 1.02 eV, but with an ε₂ of 19 that is too damped to count as a plasmon. The lowest zero that is sharp, or has little loss, is the plasmon at 18.87 eV.", "Up to 8 eV, the mean ε₂ of the transitions between bands has a local peak of 37 at 0.8 eV. For light polarised along a, the ε₂ of the transitions between bands is already over 1 at 0.3 eV, the lowest energy that is looked at, so no onset is given. A clear window, in which it stays under 1 just above the plasmon, is looked for only where the plasmon lies under 5 eV.", "At 633 nm, depending on the polarisation, it reflects 53% along a, 51% along b and 47% along c, a contrast of 6 points.", "The absorption of a small sphere of it in water has no strong, clear peak between 0.5 and 5 eV, but rises to 44 μm² per μm³ by 5 eV. The sphere's plasmon needs ε₁ near −3.5 and a small ε₂.", "From 3.60 eV to 5.03 eV, ε₁ is negative for one polarisation and positive for another, and that is the widest of several such stretches. But to count as hyperbolic it has to be larger in size than ε₂ in both, and no such range is 0.05 eV wide. Within that stretch it comes nearest at 4.52 eV, where ε is −2.2 + 11i along a, −0.74 + 10i along b and 2.9 + 14i along c."]}, "run_times": {"this_property": ["r²SCAN single point with independent-particle optics (8 atoms, 480 k-points, 240-point k-mesh for the optics, 107 bands, k·p interpolation between the k-points): 93 s on 4 vCPUs (AMD EPYC)."]}}